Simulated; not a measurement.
{"formula": "BaPd3Si2", "space_group": "C2/m", "property": "relaxed structure and formation energy", "method": {"name": "r²SCAN", "program": "dft", "known_error": "On alloys and other crystals with few anions or none in our tests, it missed measured formation enthalpies by 0.05 eV per atom and volumes by 1.5% on average. Its competing phases and elements may have used any of our builds. Put on one zero, their energies agreed within 0.13 meV per atom in nine of ten, but about one magnetic run in fifty ended in another state."}, "notes": ["A learned potential took the relaxation's first steps, and DFT finished it. No distortion of lower symmetry was looked for, except any that an order of spins or orbitals brings, so the crystal may be unstable against one.", "The hull is built from a list of measured and predicted phases of these elements, in the same method. Most of those were relaxed by a learned potential and then loosely by DFT, which in a few left the potential's cell as it was.", "In our tests the cohesive energies of 22 transition metals missed by 0.4 eV per atom on average, and a compound carries its elements' errors in proportion.", "The states at the Fermi level are averaged over about 0.1 eV.", "A label such as Pd1 counts that element's sites, in the structure's order.", "The formation energy is relative to bcc Ba, fcc Pd (ferromagnetic in r²SCAN, unlike the real metal; the moments lower that metal by about 10 meV per Pd atom) and diamond Si.", "Our list of phases has no other structure of this formula, so none was compared."], "structure": {"cell": {"a": 15.189, "b": 4.162, "c": 7.806, "beta": 111.85}, "sites": [["Ba", "4i", 0.1671, 0, 0.0741], ["Pd", "4i", 0.0312, 0, 0.3374], ["Pd", "4i", 0.3207, 0, 0.5783], ["Pd", "4i", 0.4054, 0, 0.3255], ["Si", "4i", 0.1671, 0, 0.6111], ["Si", "4i", 0.4835, 0, 0.8336]], "relaxed_in": "r²SCAN", "before_relaxation": {"source": "a calculated one from the Alexandria database", "space_group": "C2/m", "cell": {"a": 15.315, "b": 4.203, "c": 7.847, "beta": 112.08}, "sites": [["Ba", "4i", 0.1657, 0, 0.0741], ["Pd", "4i", 0.0305, 0, 0.3381], ["Pd", "4i", 0.3203, 0, 0.5788], ["Pd", "4i", 0.4045, 0, 0.325], ["Si", "4i", 0.1673, 0, 0.6136], ["Si", "4i", 0.483, 0, 0.8326]]}}, "values": {"formation_energy_eV_per_atom": -0.694, "energy_above_hull_meV_per_atom": 60, "cohesive_energy_eV_per_atom": 4.64, "band_gap_eV": 0.0, "states_at_fermi_level_per_eV_per_atom": 0.43, "unenhanced_sommerfeld_coefficient_mJ_per_K2_per_mol_of_atoms": 1.01, "density_g_per_cm3": 7.44, "volume_Å3_per_atom": 19.09, "magnetic_order": "none", "dimensions_of_bonding": 3, "is_polar": false, "nearest_neighbours_Å": {"Pd–Si": 2.35, "Ba–Si": 3.36}, "neighbours": {"Ba": "7 Si at 3.36 to 3.61 Å, 8 Pd at 3.37 to 3.75 Å and 4 Ba (2 at 3.77 and 2 at 4.16 Å) [1 more Si at 4.19 Å]", "Pd1": "3 Si (1 at 2.35 and 2 at 2.44 Å), 7 Pd at 2.80 to 3.21 Å and 2 Ba at 3.41 and 3.49 Å [1 more Si at 3.18 Å]", "Pd2": "4 Si (1 at 2.44, 1 at 2.53 and 2 at 2.60 Å), 5 Pd (1 at 2.73, 2 at 2.91 and 2 at 2.95 Å) and 3 Ba (2 at 3.37 and 1 at 3.75 Å)", "Pd3": "3 Si (1 at 2.44 and 2 at 2.49 Å), 6 Pd at 2.73 to 3.21 Å and 3 Ba (1 at 3.42 and 2 at 3.57 Å)", "Si1": "6 Pd at 2.35 to 2.60 Å and 3 Ba (2 at 3.48 and 1 at 3.61 Å) [1 more Pd at 3.18 Å]", "Si2": "4 Pd (3 at 2.44 and 1 at 2.53 Å), 1 Si at 2.46 Å and 4 Ba (2 at 3.36 and 2 at 3.43 Å)"}, "lowest_mixture_of_other_formulas": [{"formula": "BaPd5Si3", "space_group": "Cmcm", "share_of_atoms": 0.75, "formation_energy_eV_per_atom": -0.736, "structure_is_from": "Alexandria"}, {"formula": "BaPdSi", "space_group": "P2_13", "share_of_atoms": 0.25, "formation_energy_eV_per_atom": -0.803, "structure_is_from": "the Materials Project"}], "energy_above_that_mixture_meV_per_atom": 60}, "notes_on_the_results": {"notes": ["No lower state came from starting with parallel spins."]}, "run_times": {"relaxation_and_ground_state": ["The learned potential PET-MAD, first guess at the structure, which DFT may not use (12 atoms): 18 s on 4 vCPUs (Intel Xeon).", "r²SCAN single point, 2 runs (12 atoms): 15 s (144 k-points, light settings) and 25 s (48 k-points, spin-polarised) on 4 vCPUs (AMD EPYC).", "r²SCAN single point, 3 runs (12 atoms): from 10 s to 13 s (both of those: 144 k-points, spin-polarised, light settings) on 16 vCPUs (AMD EPYC), summing to 35 s.", "r²SCAN relaxation (12 atoms, 200 k-points, 7 steps): 18 s on 16 vCPUs (AMD EPYC).", "r²SCAN single point with band energies (12 atoms, 200 k-points, bands at 282 k-points): 17 s on 16 vCPUs (AMD EPYC).", "Together these used 23 vCPU-minutes."]}}